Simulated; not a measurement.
{"formula": "Y5Sb4Se", "space_group": "I4/mmm", "property": "plasma frequency and Fermi velocity", "method": {"name": "r²SCAN+rVV10", "program": "The DFT code and BoltzTraP2 26.3.1", "known_error": "In our tests on 28 metals, its plasma frequencies missed the measured ones by 13% in the median and were mostly too high, most of all in the magnets Fe and FeSn, at 1.7 and 2.6 times the measured."}, "notes": ["BoltzTraP2 interpolated the bands from 456 irreducible k-points. The sums over the Fermi surface are at 300 K, without spin–orbit coupling. The plasma frequency is Drude's, unscreened. All electrons are taken to have one mean free path λ, which isn't calculated. Correlations that make electrons heavier are left out."], "structure": {"cell": {"a": 4.32, "c": 30.469}, "sites": [["Y", "2a", 0, 0, 0], ["Y", "4e", 0, 0, 0.2003], ["Y", "4e", 0, 0, 0.4025], ["Sb", "4e", 0, 0, 0.0983], ["Sb", "4e", 0, 0, 0.3016], ["Se", "2b", 0, 0, 0.5]], "relaxed_in": "r²SCAN+rVV10", "starting_structure": "a calculated one from the Alexandria database"}, "values": {"plasma_frequency_eV": 3.05, "rms_fermi_velocity_1e5_m_per_s": 6.88, "resistivity_times_mean_free_path_1e-16_ohm_m2": 37.2, "lowest_plasma_frequency_eV": 2.68, "highest_plasma_frequency_eV": 3.21, "resistivity_times_mean_free_path_along_best_axis_1e-16_ohm_m2": 33.5, "resistivity_times_mean_free_path_along_worst_axis_1e-16_ohm_m2": 47.8}, "ground_state": {"method": "r²SCAN+rVV10", "program": "dft", "energy_above_hull_meV_per_atom": 15, "magnetic_order": "none"}, "notes_on_the_results": {"notes": ["The plasma frequency is 3.21 eV in the ab plane and 2.68 along c, with a root mean square of 3.05. On their own k-mesh, these sums have 0.21 states per eV and atom at the Fermi level.", "The resistivity times λ is 33.5 × 10⁻¹⁶ Ω m² in the ab plane and 47.8 along c, with a harmonic mean of 37.2.", "The remaining notes are on the crystal's structure and ground state.", "Another structure of this formula, one from Alexandria in space group Immm, lies 11 meV per atom below the crystal."]}, "run_times": {"this_property": ["r²SCAN+rVV10 single point with band energies, 7 runs (10 atoms, 243 k-points): from 8 s (bands at 72 k-points) to 22 s (bands at 320 k-points) on 16 vCPUs (AMD EPYC), summing to 89 s.", "BoltzTraP2, band interpolation and Boltzmann transport, 4 runs (10 atoms, 5 bands): from 4 s (35 irreducible k-points) to 5 s (456 irreducible k-points) on 4 vCPUs (AMD EPYC), summing to 18 s.", "Together these used 25 vCPU-minutes."]}}